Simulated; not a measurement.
{"formula": "Li3Mg2US6", "space_group": "C2/m", "property": "relaxed structure and formation energy", "method": {"name": "r²SCAN", "program": "dft", "known_error": "On compounds of Pa to Cm in our tests, with or without rVV10, it missed over 50 measured formation enthalpies by 0.07 to 0.08 eV per atom and 147 volumes by 2.2% on average. Its competing phases and elements may have used any of our builds. Put on one zero, their energies agreed within 0.13 meV per atom in nine of ten, but about one magnetic run in fifty ended in another state."}, "notes": ["A learned potential took the relaxation's first steps, and DFT finished it. No distortion of lower symmetry was looked for, except any that an order of spins or orbitals brings, so the crystal may be unstable against one.", "The values with spin–orbit coupling rest on a further run, with no atom moved and the spins started along c. All the others leave it out. With Pa to Cm we haven't tested the coupling's effect on the formation energy against measurement, and it can differ much between functionals and between programs.", "The hull is built from a list of measured and predicted phases of these elements, in the same method. Most of those were relaxed by a learned potential and then loosely by DFT, which in a few left the potential's cell as it was.", "In our tests the cohesive energies of Th to Cm missed by up to 1 eV per atom.", "A label such as Li1 counts that element's sites, in the structure's order.", "The formation energy is relative to bcc Li, hcp Mg, α-U and orthorhombic S₈.", "Our list of phases has no other structure of this formula, so none was compared.", "A partly filled 5f shell has several states in r²SCAN, and a calculation can end in one that is up to 0.1 eV per atom above the lowest, with another gap and another ranking of the magnetic orders.", "The moments on uranium are the spins alone, without the orbital moment, which opposes the spin and is usually as large or larger. The real moments on uranium, and their order, may be quite different, or they may vanish.", "Uranium has no stable isotope, so this crystal is radioactive.", "Its gap is called direct or indirect in the zone of the magnetic cell, which is twice as large as the crystal's primitive cell and folds its bands. r²SCAN puts the filled 5f levels of uranium too high and the empty ones too low, so the real gap may be much wider than r²SCAN's.", "With spin–orbit coupling a gap in r²SCAN is usually too narrow, so it needn't be nearer the real one than the gap without.", "r²SCAN can choose the wrong magnetic order, or give one to a crystal that really has none."], "structure": {"cell": {"a": 6.458, "b": 11.184, "c": 6.493, "beta": 109.34}, "sites": [["Li", "2a", 0, 0, 0], ["Li", "4g", 0, 0.3348, 0], ["Mg", "4h", 0, 0.1669, 0.5], ["U", "2d", 0, 0.5, 0.5], ["S", "4i", 0.247, 0, 0.7416], ["S", "8j", 0.2474, 0.3333, 0.7436]], "relaxed_in": "r²SCAN", "before_relaxation": {"source": "a calculated one from the Alexandria database", "space_group": "C2/m", "cell": {"a": 6.466, "b": 11.197, "c": 6.512, "beta": 109.31}, "sites": [["Li", "2a", 0, 0, 0], ["Li", "4g", 0, 0.3349, 0], ["Mg", "4h", 0, 0.167, 0.5], ["U", "2d", 0, 0.5, 0.5], ["S", "4i", 0.2477, 0, 0.7422], ["S", "8j", 0.2474, 0.3336, 0.7445]]}}, "values": {"formation_energy_eV_per_atom": -1.643, "energy_above_hull_meV_per_atom": 0, "cohesive_energy_eV_per_atom": 4.25, "band_gap_eV": 1.54, "gap_is_direct": true, "least_direct_gap_eV": 1.54, "density_g_per_cm3": 3.75, "volume_Å3_per_atom": 18.44, "magnetic_order": "antiferromagnetic", "kind_of_order_is_decided_in_this_method": true, "net_moment_μB_per_formula_unit": 0.0, "formation_energy_with_spin_orbit_eV_per_atom": -1.651, "band_gap_with_spin_orbit_eV": 1.31, "dimensions_of_bonding": 3, "is_polar": false, "nearest_neighbours_Å": {"Mg–S": 2.61, "U–S": 2.61, "Li–S": 2.66}, "neighbours": {"Li1": "6 S at 2.67 Å [LiS₆ octahedron]", "Li2": "6 S (4 at 2.66 and 2 at 2.68 Å) [LiS₆ octahedron]", "Mg": "6 S (2 at 2.61 and 4 at 2.62 Å) [MgS₆ octahedron]", "U": "6 S (2 at 2.61 and 4 at 2.62 Å) [US₆ octahedron]", "S1": "1 U at 2.61 Å, 2 Mg at 2.61 Å and 3 Li (2 at 2.66 and 1 at 2.67 Å)", "S2": "2 Mg at 2.62 Å, 1 U at 2.62 Å and 3 Li (1 at 2.66, 1 at 2.67 and 1 at 2.68 Å)"}, "shortest_distances_of_other_pairs_Å": {"Li–Li": 3.69, "Mg–U": 3.73, "Mg–Mg": 3.73, "Li–U": 3.74, "Li–Mg": 3.75}, "lowest_mixture_of_other_formulas": [{"formula": "Li3US4", "space_group": "P2/c", "share_of_atoms": 0.667, "formation_energy_eV_per_atom": -1.596, "structure_is_by_analogy": true}, {"formula": "MgS", "space_group": "Fm-3m", "share_of_atoms": 0.333, "formation_energy_eV_per_atom": -1.677, "structure_is_from": "the Materials Project"}], "energy_above_that_mixture_meV_per_atom": -19}, "notes_on_the_results": {"notes": ["Through its 6 S, each Li shares edges with 6 Li, 4 Mg and 2 U, and corners with 4 Mg and 2 U. Through its 6 S, Mg shares edges with 6 Li, 3 Mg and 3 U, and corners with 6 Li. Through its 6 S, U shares edges with 6 Li and 6 Mg, and corners with 6 Li.", "The relaxed crystal is itself among the listed phases, one from Alexandria."]}, "run_times": {"relaxation_and_ground_state": ["The learned potential PET-OMat, first guess at the structure, which DFT may not use (12 atoms): 8 s on 4 vCPUs (AMD EPYC).", "r²SCAN single point, 11 runs: from 5 s (12 atoms, 3×3×3 k-mesh, light settings) to 31 s (24 atoms, 16 k-points, spin-polarised, light settings) on 4 vCPUs (Intel Xeon), summing to 3.3 min.", "r²SCAN single point, 5 runs (spin-polarised): from 9 s (24 atoms, 18 k-points, light settings) to 18 s (12 atoms, 192 k-points) on 16 vCPUs, summing to 68 s.", "r²SCAN relaxation (12 atoms, 36 k-points, spin-polarised, 7 steps): 21 s on 16 vCPUs (AMD EPYC).", "r²SCAN single point with band energies, 3 runs (24 atoms, spin-polarised): from 17 s (18 k-points, bands at 10 k-points) to 72 s (96 k-points, bands at 81 k-points) on 16 vCPUs, summing to 1.9 min.", "r²SCAN+SOC single point with band energies, 2 runs (24 atoms, 18 k-points): 44 s (bands at 10 k-points) and 55 s (with a search for the band edges over many further k-points) on 16 vCPUs (Intel Xeon).", "Together these used 94 vCPU-minutes."]}}